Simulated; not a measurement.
{"material": "amorphous Nb₀.₉In₀.₁O₂.₄ on 4H-SiC", "family": "amorphous insulators on GaN and silicon carbide", "design": {"channel": "4H-SiC", "host": "Nb", "guest": "In", "share": 0.1, "nitrogen": 0}, "what": "one periodic stack of amorphous Nb₀.₉In₀.₁O₂.₄ and 4H-SiC(0001), with two interfaces", "formula": "In3Nb25C120H24O79Si120", "method": "Quenched from the melt with the learned potential PET-MAD, and partly relaxed in r²SCAN with the channel's inner planes held. The barriers use this stack's line-up, HSE06 edges for the channel, and dielectric-dependent PBE0 edges for the vibrating glass. The channel is two mirrored halves, whose backs are capped with hydrogen and face each other across a gap.", "check_against_measurements": {"summary": "Barriers for holes were compared with 18 photoemission values from three groups, mostly of simple oxides on GaN. A change of insulator within one group's values was 0.63 eV off, against 1.03 eV for predicting no change, but among the metal oxides alone it was hardly better than predicting no change. Barriers for electrons failed the same check (1.6 eV off, no better than no change), and oxynitrides, the interface's own dipole and the other properties are unchecked.", "properties": {"barrier for holes": {"bar": "missed, with an error in a change of 0.63 eV, where 0.5 was allowed and predicting no change gives 1.03", "least_change_taken_as_resolved": "0.65 eV"}}, "failed": {"barrier for electrons": "an error in a change of 1.63 eV, against a bar of 0.50 and 1.60 for predicting no change"}}, "known_limit": "Against 12 measured cases on GaN and SiC, ten of this method's conduction edges were within about 0.8 eV, as often high as low. MgO's was about 3 eV too low, and that of an oxide of Al and Ti 1.5 eV too high. So a change in the barrier for electrons between insulators was no better than predicting none.", "caveats": ["By our own rule, a cell is partly crystallised if its cations' strongest Bragg peak is over half a perfect crystal's. Glassy ones have 0.15 to 0.4 of it, and some lie between.", "The hybrid's gaps of these glasses can miss those of real films by about 2 eV either way. Silica's is 9.9 eV against a measured 8.9 (Afanas'ev and Stesmans, 2000), and MgO's barriers on GaN are 2.3 eV for holes and 0.1 for electrons, against a measured 1.2 and 2.8 (Supardan and colleagues, 2019)."], "quench_ps": 14.1, "partly_crystallised": false, "strongest_bragg_peak_of_the_cations": 0.303, "barriers_ev": {"electrons": 0.017, "holes": 2.078}, "r2scan_gap_at_one_k_point_ev": 1.986, "largest_force_left_ev_angstrom": 0.095, "structure_from_learned_potential": {"lattice_angstrom": [[9.228, 5.328, 0.0], [-9.228, 5.328, 0.0], [0.0, 0.0, 52.082]], "sites_fractional": [["Si", 0.001, 0.5013, 0.5262], ["Si", 0.165, 0.8357, 0.5247], ["Si", 0.9992, 0.0015, 0.5259], ["Si", 0.1681, 0.3375, 0.5258], ["Si", 0.3326, 0.6691, 0.5257], ["Si", 0.332, 0.1694, 0.526], ["Si", 0.4996, 0.4989, 0.527], ["Si", 0.6664, 0.8348, 0.526], ["Si", 0.4985, 0.9997, 0.5265], ["Si", 0.6675, 0.3344, 0.527], ["Si", 0.8348, 0.6722, 0.5273], ["Si", 0.8339, 0.1712, 0.5268], ["C", 0.1659, 0.6684, 0.5138], ["C", 0.3335, 0.0025, 0.5142], ["C", 0.1656, 0.169, 0.5142], ["C", 0.3353, 0.5033, 0.5141], ["C", 0.5, 0.8346, 0.5143], ["C", 0.5011, 0.3341, 0.5144], ["C", 0.6657, 0.6669, 0.5148], ["C", 0.8324, 0.0028, 0.5144], ["C", 0.665, 0.1668, 0.5147], ["C", 0.8339, 0.5031, 0.5152], ["C", 0.9999, 0.8356, 0.5137], ["C", 0.0009, 0.3353, 0.5139], ["Si", 0.1661, 0.6665, 0.4776], ["Si", 0.3336, 0.0008, 0.4778], ["Si", 0.1662, 0.167, 0.4779], ["Si", 0.3339, 0.5007, 0.4779], ["Si", 0.5002, 0.8336, 0.4779], ["Si", 0.5005, 0.3336, 0.4781], ["Si", 0.6663, 0.6664, 0.4782], ["Si", 0.8331, 0.0007, 0.478], ["Si", 0.6661, 0.1666, 0.4782], ["Si", 0.8333, 0.5007, 0.4784], ["Si", 0.9997, 0.8334, 0.4777], ["Si", 0.0001, 0.3334, 0.4779], ["C", 0.1667, 0.5, 0.4658], ["C", 0.3333, 0.8333, 0.4658], ["C", 0.1667, 1.0, 0.4658], ["C", 0.3333, 0.3333, 0.4658], ["C", 0.5, 0.6667, 0.4658], ["C", 0.5, 0.1667, 0.4658], ["C", 0.6667, 0.5, 0.4658], ["C", 0.8333, 0.8333, 0.4658], ["C", 0.6667, 1.0, 0.4658], ["C", 0.8333, 0.3333, 0.4658], ["C", 0.0, 0.6667, 0.4658], ["C", 0.0, 0.1667, 0.4658], ["Si", 0.1667, 0.5, 0.4295], ["Si", 0.3333, 0.8333, 0.4295], ["Si", 0.1667, 1.0, 0.4295], ["Si", 0.3333, 0.3333, 0.4295], ["Si", 0.5, 0.6667, 0.4295], ["Si", 0.5, 0.1667, 0.4295], ["Si", 0.6667, 0.5, 0.4295], ["Si", 0.8333, 0.8333, 0.4295], ["Si", 0.6667, 1.0, 0.4295], ["Si", 0.8333, 0.3333, 0.4295], ["Si", 0.0, 0.6667, 0.4295], ["Si", 0.0, 0.1667, 0.4295], ["C", 0.1667, 0.6667, 0.4174], ["C", 0.3333, 0.0, 0.4174], ["C", 0.1667, 0.1667, 0.4174], ["C", 0.3333, 0.5, 0.4174], ["C", 0.5, 0.8333, 0.4174], ["C", 0.5, 0.3333, 0.4174], ["C", 0.6667, 0.6667, 0.4174], ["C", 0.8333, 0.0, 0.4174], ["C", 0.6667, 0.1667, 0.4174], ["C", 0.8333, 0.5, 0.4174], ["C", 0.0, 0.8333, 0.4174], ["C", 0.0, 0.3333, 0.4174], ["Si", 0.1667, 0.6667, 0.3811], ["Si", 0.3333, 0.0, 0.3811], ["Si", 0.1667, 0.1667, 0.3811], ["Si", 0.3333, 0.5, 0.3811], ["Si", 0.5, 0.8333, 0.3811], ["Si", 0.5, 0.3333, 0.3811], ["Si", 0.6667, 0.6667, 0.3811], ["Si", 0.8333, 0.0, 0.3811], ["Si", 0.6667, 0.1667, 0.3811], ["Si", 0.8333, 0.5, 0.3811], ["Si", 0.0, 0.8333, 0.3811], ["Si", 0.0, 0.3333, 0.3811], ["C", 1.0, 0.5, 0.3692], ["C", 0.1667, 0.8333, 0.3692], ["C", 0.0, 0.0, 0.3692], ["C", 0.1667, 0.3333, 0.3692], ["C", 0.3333, 0.6667, 0.3692], ["C", 0.3333, 0.1667, 0.3692], ["C", 0.5, 0.5, 0.3692], ["C", 0.6667, 0.8333, 0.3692], ["C", 0.5, 1.0, 0.3692], ["C", 0.6667, 0.3333, 0.3692], ["C", 0.8333, 0.6667, 0.3692], ["C", 0.8333, 0.1667, 0.3692], ["Si", 1.0, 0.5, 0.3328], ["Si", 0.1667, 0.8333, 0.3328], ["Si", 0.0, 0.0, 0.3328], ["Si", 0.1667, 0.3333, 0.3328], ["Si", 0.3333, 0.6667, 0.3328], ["Si", 0.3333, 0.1667, 0.3328], ["Si", 0.5, 0.5, 0.3328], ["Si", 0.6667, 0.8333, 0.3328], ["Si", 0.5, 1.0, 0.3328], ["Si", 0.6667, 0.3333, 0.3328], ["Si", 0.8333, 0.6667, 0.3328], ["Si", 0.8333, 0.1667, 0.3328], ["C", 0.1667, 0.6667, 0.3207], ["C", 0.3333, 0.0, 0.3207], ["C", 0.1667, 0.1667, 0.3207], ["C", 0.3333, 0.5, 0.3207], ["C", 0.5, 0.8333, 0.3207], ["C", 0.5, 0.3333, 0.3207], ["C", 0.6667, 0.6667, 0.3207], ["C", 0.8333, 0.0, 0.3207], ["C", 0.6667, 0.1667, 0.3207], ["C", 0.8333, 0.5, 0.3207], ["C", 0.0, 0.8333, 0.3207], ["C", 0.0, 0.3333, 0.3207], ["H", 0.1667, 0.6667, 0.3001], ["H", 0.3333, 0.0, 0.3001], ["H", 0.1667, 0.1667, 0.3001], ["H", 0.3333, 0.5, 0.3001], ["H", 0.5, 0.8333, 0.3001], ["H", 0.5, 0.3333, 0.3001], ["H", 0.6667, 0.6667, 0.3001], ["H", 0.8333, 0.0, 0.3001], ["H", 0.6667, 0.1667, 0.3001], ["H", 0.8333, 0.5, 0.3001], ["H", 0.0, 0.8333, 0.3001], ["H", 0.0, 0.3333, 0.3001], ["Si", 0.9991, 0.5002, 0.0001], ["Si", 0.1696, 0.8372, 0.9998], ["Si", 0.0041, 0.004, 0.9996], ["Si", 0.1666, 0.3382, 0.0006], ["Si", 0.3343, 0.669, 0.0009], ["Si", 0.3344, 0.1682, 0.0003], ["Si", 0.5017, 0.5044, 0.0001], ["Si", 0.6656, 0.8327, 0.0003], ["Si", 0.4992, 0.9995, 0.0006], ["Si", 0.6691, 0.3349, 0.9997], ["Si", 0.8359, 0.6699, 0.9986], ["Si", 0.8327, 0.1693, 0.9994], ["C", 0.1664, 0.6682, 0.0118], ["C", 0.3348, 0.0025, 0.0126], ["C", 0.1684, 0.1707, 0.012], ["C", 0.3346, 0.5028, 0.0125], ["C", 0.5005, 0.8344, 0.0127], ["C", 0.5018, 0.3359, 0.0111], ["C", 0.6691, 0.6686, 0.0121], ["C", 0.8345, 0.0018, 0.0107], ["C", 0.666, 0.1668, 0.0119], ["C", 0.834, 0.5022, 0.0117], ["C", 0.0024, 0.8366, 0.0115], ["C", 0.9984, 0.3338, 0.0125], ["Si", 0.1663, 0.6669, 0.0483], ["Si", 0.3335, 0.0004, 0.0485], ["Si", 0.1668, 0.1672, 0.0483], ["Si", 0.3336, 0.5006, 0.0485], ["Si", 0.5001, 0.8334, 0.0486], ["Si", 0.5005, 0.3339, 0.048], ["Si", 0.6673, 0.667, 0.0482], ["Si", 0.8337, 0.0004, 0.0478], ["Si", 0.6666, 0.1668, 0.0482], ["Si", 0.8334, 0.5005, 0.048], ["Si", 0.0003, 0.8338, 0.0479], ["Si", 0.9994, 0.3332, 0.0484], ["C", 0.1667, 0.5, 0.0603], ["C", 0.3333, 0.8333, 0.0603], ["C", 0.1667, 1.0, 0.0603], ["C", 0.3333, 0.3333, 0.0603], ["C", 0.5, 0.6667, 0.0603], ["C", 0.5, 0.1667, 0.0603], ["C", 0.6667, 0.5, 0.0603], ["C", 0.8333, 0.8333, 0.0603], ["C", 0.6667, 1.0, 0.0603], ["C", 0.8333, 0.3333, 0.0603], ["C", 0.0, 0.6667, 0.0603], ["C", 0.0, 0.1667, 0.0603], ["Si", 0.1667, 0.5, 0.0967], ["Si", 0.3333, 0.8333, 0.0967], ["Si", 0.1667, 1.0, 0.0967], ["Si", 0.3333, 0.3333, 0.0967], ["Si", 0.5, 0.6667, 0.0967], ["Si", 0.5, 0.1667, 0.0967], ["Si", 0.6667, 0.5, 0.0967], ["Si", 0.8333, 0.8333, 0.0967], ["Si", 0.6667, 1.0, 0.0967], ["Si", 0.8333, 0.3333, 0.0967], ["Si", 0.0, 0.6667, 0.0967], ["Si", 0.0, 0.1667, 0.0967], ["C", 0.1667, 0.6667, 0.1088], ["C", 0.3333, 0.0, 0.1088], ["C", 0.1667, 0.1667, 0.1088], ["C", 0.3333, 0.5, 0.1088], ["C", 0.5, 0.8333, 0.1088], ["C", 0.5, 0.3333, 0.1088], ["C", 0.6667, 0.6667, 0.1088], ["C", 0.8333, 0.0, 0.1088], ["C", 0.6667, 0.1667, 0.1088], ["C", 0.8333, 0.5, 0.1088], ["C", 0.0, 0.8333, 0.1088], ["C", 0.0, 0.3333, 0.1088], ["Si", 0.1667, 0.6667, 0.145], ["Si", 0.3333, 0.0, 0.145], ["Si", 0.1667, 0.1667, 0.145], ["Si", 0.3333, 0.5, 0.145], ["Si", 0.5, 0.8333, 0.145], ["Si", 0.5, 0.3333, 0.145], ["Si", 0.6667, 0.6667, 0.145], ["Si", 0.8333, 0.0, 0.145], ["Si", 0.6667, 0.1667, 0.145], ["Si", 0.8333, 0.5, 0.145], ["Si", 0.0, 0.8333, 0.145], ["Si", 0.0, 0.3333, 0.145], ["C", 1.0, 0.5, 0.157], ["C", 0.1667, 0.8333, 0.157], ["C", 0.0, 0.0, 0.157], ["C", 0.1667, 0.3333, 0.157], ["C", 0.3333, 0.6667, 0.157], ["C", 0.3333, 0.1667, 0.157], ["C", 0.5, 0.5, 0.157], ["C", 0.6667, 0.8333, 0.157], ["C", 0.5, 1.0, 0.157], ["C", 0.6667, 0.3333, 0.157], ["C", 0.8333, 0.6667, 0.157], ["C", 0.8333, 0.1667, 0.157], ["Si", 1.0, 0.5, 0.1934], ["Si", 0.1667, 0.8333, 0.1934], ["Si", 0.0, 0.0, 0.1934], ["Si", 0.1667, 0.3333, 0.1934], ["Si", 0.3333, 0.6667, 0.1934], ["Si", 0.3333, 0.1667, 0.1934], ["Si", 0.5, 0.5, 0.1934], ["Si", 0.6667, 0.8333, 0.1934], ["Si", 0.5, 1.0, 0.1934], ["Si", 0.6667, 0.3333, 0.1934], ["Si", 0.8333, 0.6667, 0.1934], ["Si", 0.8333, 0.1667, 0.1934], ["C", 0.1667, 0.6667, 0.2055], ["C", 0.3333, 0.0, 0.2055], ["C", 0.1667, 0.1667, 0.2055], ["C", 0.3333, 0.5, 0.2055], ["C", 0.5, 0.8333, 0.2055], ["C", 0.5, 0.3333, 0.2055], ["C", 0.6667, 0.6667, 0.2055], ["C", 0.8333, 0.0, 0.2055], ["C", 0.6667, 0.1667, 0.2055], ["C", 0.8333, 0.5, 0.2055], ["C", 0.0, 0.8333, 0.2055], ["C", 0.0, 0.3333, 0.2055], ["H", 0.1667, 0.6667, 0.226], ["H", 0.3333, 0.0, 0.226], ["H", 0.1667, 0.1667, 0.226], ["H", 0.3333, 0.5, 0.226], ["H", 0.5, 0.8333, 0.226], ["H", 0.5, 0.3333, 0.226], ["H", 0.6667, 0.6667, 0.226], ["H", 0.8333, 0.0, 0.226], ["H", 0.6667, 0.1667, 0.226], ["H", 0.8333, 0.5, 0.226], ["H", 0.0, 0.8333, 0.226], ["H", 0.0, 0.3333, 0.226], ["O", 0.845, 0.4075, 0.8695], ["Nb", 0.9189, 0.1731, 0.6226], ["Nb", 0.0617, 0.4338, 0.7226], ["Nb", 0.271, 0.7833, 0.8272], ["O", 0.6706, 0.8534, 0.8709], ["Nb", 0.3708, 0.152, 0.8505], ["O", 0.1639, 0.3577, 0.9697], ["O", 0.0778, 0.6716, 0.8403], ["O", 0.6646, 0.4317, 0.7788], ["O", 0.2021, 0.203, 0.9218], ["O", 0.3342, 0.9851, 0.606], ["O", 0.2192, 0.5144, 0.7451], ["O", 0.7716, 0.9512, 0.8159], ["O", 0.6817, 0.3338, 0.5585], ["O", 0.4017, 0.256, 0.6081], ["O", 0.1834, 0.674, 0.9307], ["O", 0.1868, 0.3576, 0.5573], ["O", 0.4871, 0.4754, 0.5584], ["O", 0.8841, 0.7823, 0.8469], ["Nb", 0.353, 0.3744, 0.8993], ["O", 0.7602, 0.2029, 0.6097], ["O", 0.6822, 0.2042, 0.917], ["O", 0.5332, 0.2037, 0.869], ["O", 0.7069, 0.5351, 0.8772], ["Nb", 0.153, 0.4871, 0.9443], ["O", 0.9867, 0.9897, 0.5571], ["Nb", 0.344, 0.3289, 0.5815], ["Nb", 0.7979, 0.3557, 0.7749], ["O", 0.0524, 0.879, 0.6072], ["O", 0.8824, 0.3751, 0.7424], ["O", 0.9991, 0.4896, 0.9686], ["O", 0.9942, 0.3584, 0.9262], ["Nb", 0.8274, 0.8547, 0.5788], ["O", 0.146, 0.1766, 0.5986], ["O", 0.84, 0.6987, 0.5582], ["O", 0.4431, 0.5006, 0.7853], ["Nb", 0.6911, 0.3685, 0.8915], ["Nb", 0.344, 0.8521, 0.9442], ["O", 0.6465, 0.8179, 0.9689], ["O", 0.3361, 0.988, 0.8291], ["O", 0.4093, 0.7583, 0.8422], ["Nb", 0.7208, 0.9916, 0.7817], ["O", 0.8403, 0.6758, 0.968], ["Nb", 0.8788, 0.5905, 0.8525], ["Nb", 0.8007, 0.3046, 0.9434], ["O", 0.8709, 0.0941, 0.6527], ["O", 0.3208, 0.3713, 0.6756], ["Nb", 0.5614, 0.4643, 0.8052], ["O", 0.3293, 0.5047, 0.9291], ["Nb", 0.1616, 0.8568, 0.894], ["O", 0.6807, 0.3291, 0.9684], ["O", 0.0154, 0.3659, 0.5973], ["O", 0.3004, 0.2652, 0.8685], ["Nb", 0.1419, 0.256, 0.6699], ["Nb", 0.2096, 0.0731, 0.6175], ["Nb", 0.3138, 0.8629, 0.58], ["O", 0.8609, 0.5011, 0.6011], ["Nb", 0.175, 0.0583, 0.9438], ["O", 0.9059, 0.6612, 0.6499], ["Nb", 0.5298, 0.6709, 0.9448], ["O", 0.8058, 0.471, 0.9228], ["O", 0.3345, 0.6728, 0.9689], ["O", 0.3215, 0.4822, 0.5986], ["O", 0.2969, 0.8096, 0.8837], ["O", 0.2149, 0.687, 0.5999], ["O", 0.1968, 0.9958, 0.8701], ["O", 0.0263, 0.0192, 0.968], ["O", 0.8596, 0.0046, 0.6017], ["O", 0.476, 0.8045, 0.9252], ["O", 0.0085, 0.4941, 0.5577], ["In", 0.8615, 0.6837, 0.929], ["O", 0.0778, 0.5697, 0.7033], ["O", 0.9806, 0.6976, 0.8889], ["O", 0.4377, 0.288, 0.8223], ["O", 0.7575, 0.7135, 0.6063], ["O", 0.3205, 0.6757, 0.5573], ["O", 0.8343, 0.1926, 0.5577], ["O", 0.0565, 0.2855, 0.7], ["O", 0.1889, 0.8513, 0.9685], ["O", 0.503, 0.5224, 0.9689], ["O", 0.4833, 0.9794, 0.9691], ["O", 0.5972, 0.6335, 0.826], ["O", 0.3259, 0.1801, 0.5572], ["Nb", 0.1852, 0.5134, 0.583], ["Nb", 0.7285, 0.8085, 0.8408], ["O", 0.6743, 0.837, 0.558], ["O", 0.6891, 0.1546, 0.7836], ["O", 0.3062, 0.9823, 0.9247], ["O", 0.4106, 0.5459, 0.8826], ["Nb", 0.8232, 0.3325, 0.5819], ["In", 0.3688, 0.6357, 0.7711], ["In", 0.4579, 0.7567, 0.8823], ["O", 0.0419, 0.888, 0.9235], ["O", 0.1012, 0.3245, 0.6399], ["O", 0.1675, 0.0952, 0.6506], ["O", 0.478, 0.9782, 0.5582], ["Nb", 0.9073, 0.6796, 0.6175], ["O", 0.6661, 0.6825, 0.9233], ["O", 0.5613, 0.8256, 0.7694], ["O", 0.8648, 0.042, 0.7615], ["O", 0.1727, 0.842, 0.5568], ["O", 0.3238, 0.1596, 0.9688], ["O", 0.7533, 0.5091, 0.8261], ["O", 0.5067, 0.36, 0.909], ["O", 0.2724, 0.7235, 0.7948], ["O", 0.9404, 0.4379, 0.7957], ["O", 0.8253, 0.1807, 0.968]]}, "structure_after_r2scan": {"lattice_angstrom": [[9.228, 5.328, 0.0], [-9.228, 5.328, 0.0], [0.0, 0.0, 52.082]], "sites_fractional": [["Si", 0.0016, 0.4997, 0.5261], ["Si", 0.1656, 0.8345, 0.525], ["Si", 0.9989, 0.0002, 0.526], ["Si", 0.1676, 0.3352, 0.5259], ["Si", 0.3324, 0.6665, 0.5258], ["Si", 0.333, 0.1679, 0.5256], ["Si", 0.4989, 0.4972, 0.5267], ["Si", 0.6649, 0.833, 0.5255], ["Si", 0.4982, 0.9973, 0.526], ["Si", 0.6669, 0.3338, 0.5263], ["Si", 0.8337, 0.6709, 0.5269], ["Si", 0.8333, 0.1706, 0.5268], ["C", 0.1662, 0.6675, 0.514], ["C", 0.3332, 0.0008, 0.5141], ["C", 0.1653, 0.1671, 0.5143], ["C", 0.3345, 0.5013, 0.5141], ["C", 0.4992, 0.8323, 0.514], ["C", 0.5011, 0.3334, 0.514], ["C", 0.6648, 0.6656, 0.5145], ["C", 0.8322, 0.0018, 0.5146], ["C", 0.6645, 0.1657, 0.5145], ["C", 0.8345, 0.5026, 0.5151], ["C", 0.0003, 0.8347, 0.5139], ["C", 0.0009, 0.3338, 0.5138], ["Si", 0.1662, 0.6664, 0.4778], ["Si", 0.3335, 0.0004, 0.4778], ["Si", 0.166, 0.1666, 0.4779], ["Si", 0.3338, 0.5004, 0.4779], ["Si", 0.4999, 0.8329, 0.4778], ["Si", 0.5004, 0.3334, 0.4779], ["Si", 0.666, 0.6659, 0.4781], ["Si", 0.8332, 0.0007, 0.4781], ["Si", 0.666, 0.1662, 0.4781], ["Si", 0.8336, 0.5007, 0.4783], ["Si", 1.0, 0.8334, 0.4778], ["Si", 0.0001, 0.3331, 0.4779], ["C", 0.1667, 0.5, 0.4658], ["C", 0.3333, 0.8333, 0.4658], ["C", 0.1667, 1.0, 0.4658], ["C", 0.3333, 0.3333, 0.4658], ["C", 0.5, 0.6667, 0.4658], ["C", 0.5, 0.1667, 0.4658], ["C", 0.6667, 0.5, 0.4658], ["C", 0.8333, 0.8333, 0.4658], ["C", 0.6667, 1.0, 0.4658], ["C", 0.8333, 0.3333, 0.4658], ["C", 0.0, 0.6667, 0.4658], ["C", 0.0, 0.1667, 0.4658], ["Si", 0.1667, 0.5, 0.4295], ["Si", 0.3333, 0.8333, 0.4295], ["Si", 0.1667, 1.0, 0.4295], ["Si", 0.3333, 0.3333, 0.4295], ["Si", 0.5, 0.6667, 0.4295], ["Si", 0.5, 0.1667, 0.4295], ["Si", 0.6667, 0.5, 0.4295], ["Si", 0.8333, 0.8333, 0.4295], ["Si", 0.6667, 1.0, 0.4295], ["Si", 0.8333, 0.3333, 0.4295], ["Si", 0.0, 0.6667, 0.4295], ["Si", 0.0, 0.1667, 0.4295], ["C", 0.1667, 0.6667, 0.4174], ["C", 0.3333, 0.0, 0.4174], ["C", 0.1667, 0.1667, 0.4174], ["C", 0.3333, 0.5, 0.4174], ["C", 0.5, 0.8333, 0.4174], ["C", 0.5, 0.3333, 0.4174], ["C", 0.6667, 0.6667, 0.4174], ["C", 0.8333, 0.0, 0.4174], ["C", 0.6667, 0.1667, 0.4174], ["C", 0.8333, 0.5, 0.4174], ["C", 0.0, 0.8333, 0.4174], ["C", 0.0, 0.3333, 0.4174], ["Si", 0.1667, 0.6667, 0.3811], ["Si", 0.3333, 0.0, 0.3811], ["Si", 0.1667, 0.1667, 0.3811], ["Si", 0.3333, 0.5, 0.3811], ["Si", 0.5, 0.8333, 0.3811], ["Si", 0.5, 0.3333, 0.3811], ["Si", 0.6667, 0.6667, 0.3811], ["Si", 0.8333, 0.0, 0.3811], ["Si", 0.6667, 0.1667, 0.3811], ["Si", 0.8333, 0.5, 0.3811], ["Si", 0.0, 0.8333, 0.3811], ["Si", 0.0, 0.3333, 0.3811], ["C", 1.0, 0.5, 0.3692], ["C", 0.1667, 0.8333, 0.3692], ["C", 0.0, 0.0, 0.3692], ["C", 0.1667, 0.3333, 0.3692], ["C", 0.3333, 0.6667, 0.3692], ["C", 0.3333, 0.1667, 0.3692], ["C", 0.5, 0.5, 0.3692], ["C", 0.6667, 0.8333, 0.3692], ["C", 0.5, 1.0, 0.3692], ["C", 0.6667, 0.3333, 0.3692], ["C", 0.8333, 0.6667, 0.3692], ["C", 0.8333, 0.1667, 0.3692], ["Si", 1.0, 0.5, 0.3328], ["Si", 0.1667, 0.8333, 0.3328], ["Si", 0.0, 0.0, 0.3328], ["Si", 0.1667, 0.3333, 0.3328], ["Si", 0.3333, 0.6667, 0.3328], ["Si", 0.3333, 0.1667, 0.3328], ["Si", 0.5, 0.5, 0.3328], ["Si", 0.6667, 0.8333, 0.3328], ["Si", 0.5, 1.0, 0.3328], ["Si", 0.6667, 0.3333, 0.3328], ["Si", 0.8333, 0.6667, 0.3328], ["Si", 0.8333, 0.1667, 0.3328], ["C", 0.1667, 0.6667, 0.3207], ["C", 0.3333, 0.0, 0.3207], ["C", 0.1667, 0.1667, 0.3207], ["C", 0.3333, 0.5, 0.3207], ["C", 0.5, 0.8333, 0.3207], ["C", 0.5, 0.3333, 0.3207], ["C", 0.6667, 0.6667, 0.3207], ["C", 0.8333, 0.0, 0.3207], ["C", 0.6667, 0.1667, 0.3207], ["C", 0.8333, 0.5, 0.3207], ["C", 0.0, 0.8333, 0.3207], ["C", 0.0, 0.3333, 0.3207], ["H", 0.1667, 0.6667, 0.3001], ["H", 0.3333, 0.0, 0.3001], ["H", 0.1667, 0.1667, 0.3001], ["H", 0.3333, 0.5, 0.3001], ["H", 0.5, 0.8333, 0.3001], ["H", 0.5, 0.3333, 0.3001], ["H", 0.6667, 0.6667, 0.3001], ["H", 0.8333, 0.0, 0.3001], ["H", 0.6667, 0.1667, 0.3001], ["H", 0.8333, 0.5, 0.3001], ["H", 0.0, 0.8333, 0.3001], ["H", 0.0, 0.3333, 0.3001], ["Si", 0.9985, 0.4977, 0.0001], ["Si", 0.1696, 0.835, 0.9998], ["Si", 0.0029, 0.0001, 0.9997], ["Si", 0.1661, 0.3357, 0.0007], ["Si", 0.3336, 0.6661, 0.0012], ["Si", 0.3337, 0.165, 0.0001], ["Si", 0.5009, 0.5005, 0.0007], ["Si", 0.6643, 0.8289, 0.0002], ["Si", 0.4993, 0.9973, 0.001], ["Si", 0.6691, 0.3321, 0.9998], ["Si", 0.8348, 0.6663, 0.9988], ["Si", 0.8328, 0.1661, 1.0], ["C", 0.166, 0.666, 0.0117], ["C", 0.3346, 0.0002, 0.0126], ["C", 0.1677, 0.1681, 0.0117], ["C", 0.3341, 0.5002, 0.0126], ["C", 0.5002, 0.832, 0.0127], ["C", 0.5011, 0.3325, 0.0111], ["C", 0.6685, 0.6658, 0.0122], ["C", 0.8337, 0.9982, 0.0106], ["C", 0.666, 0.1644, 0.0121], ["C", 0.8338, 0.4997, 0.0118], ["C", 0.0019, 0.8335, 0.0114], ["C", 0.9984, 0.3318, 0.0126], ["Si", 0.1661, 0.6665, 0.0482], ["Si", 0.3334, 0.0, 0.0485], ["Si", 0.1667, 0.1668, 0.0482], ["Si", 0.3335, 0.5002, 0.0486], ["Si", 0.5, 0.8329, 0.0486], ["Si", 0.5003, 0.3331, 0.048], ["Si", 0.6672, 0.6665, 0.0483], ["Si", 0.8334, 0.9995, 0.0479], ["Si", 0.6665, 0.1663, 0.0483], ["Si", 0.8334, 0.5, 0.048], ["Si", 0.0003, 0.8332, 0.0479], ["Si", 0.9993, 0.333, 0.0485], ["C", 0.1667, 0.5, 0.0603], ["C", 0.3333, 0.8333, 0.0603], ["C", 0.1667, 1.0, 0.0603], ["C", 0.3333, 0.3333, 0.0603], ["C", 0.5, 0.6667, 0.0603], ["C", 0.5, 0.1667, 0.0603], ["C", 0.6667, 0.5, 0.0603], ["C", 0.8333, 0.8333, 0.0603], ["C", 0.6667, 1.0, 0.0603], ["C", 0.8333, 0.3333, 0.0603], ["C", 0.0, 0.6667, 0.0603], ["C", 0.0, 0.1667, 0.0603], ["Si", 0.1667, 0.5, 0.0967], ["Si", 0.3333, 0.8333, 0.0967], ["Si", 0.1667, 1.0, 0.0967], ["Si", 0.3333, 0.3333, 0.0967], ["Si", 0.5, 0.6667, 0.0967], ["Si", 0.5, 0.1667, 0.0967], ["Si", 0.6667, 0.5, 0.0967], ["Si", 0.8333, 0.8333, 0.0967], ["Si", 0.6667, 1.0, 0.0967], ["Si", 0.8333, 0.3333, 0.0967], ["Si", 0.0, 0.6667, 0.0967], ["Si", 0.0, 0.1667, 0.0967], ["C", 0.1667, 0.6667, 0.1088], ["C", 0.3333, 0.0, 0.1088], ["C", 0.1667, 0.1667, 0.1088], ["C", 0.3333, 0.5, 0.1088], ["C", 0.5, 0.8333, 0.1088], ["C", 0.5, 0.3333, 0.1088], ["C", 0.6667, 0.6667, 0.1088], ["C", 0.8333, 0.0, 0.1088], ["C", 0.6667, 0.1667, 0.1088], ["C", 0.8333, 0.5, 0.1088], ["C", 0.0, 0.8333, 0.1088], ["C", 0.0, 0.3333, 0.1088], ["Si", 0.1667, 0.6667, 0.145], ["Si", 0.3333, 0.0, 0.145], ["Si", 0.1667, 0.1667, 0.145], ["Si", 0.3333, 0.5, 0.145], ["Si", 0.5, 0.8333, 0.145], ["Si", 0.5, 0.3333, 0.145], ["Si", 0.6667, 0.6667, 0.145], ["Si", 0.8333, 0.0, 0.145], ["Si", 0.6667, 0.1667, 0.145], ["Si", 0.8333, 0.5, 0.145], ["Si", 0.0, 0.8333, 0.145], ["Si", 0.0, 0.3333, 0.145], ["C", 1.0, 0.5, 0.157], ["C", 0.1667, 0.8333, 0.157], ["C", 0.0, 0.0, 0.157], ["C", 0.1667, 0.3333, 0.157], ["C", 0.3333, 0.6667, 0.157], ["C", 0.3333, 0.1667, 0.157], ["C", 0.5, 0.5, 0.157], ["C", 0.6667, 0.8333, 0.157], ["C", 0.5, 1.0, 0.157], ["C", 0.6667, 0.3333, 0.157], ["C", 0.8333, 0.6667, 0.157], ["C", 0.8333, 0.1667, 0.157], ["Si", 1.0, 0.5, 0.1934], ["Si", 0.1667, 0.8333, 0.1934], ["Si", 0.0, 0.0, 0.1934], ["Si", 0.1667, 0.3333, 0.1934], ["Si", 0.3333, 0.6667, 0.1934], ["Si", 0.3333, 0.1667, 0.1934], ["Si", 0.5, 0.5, 0.1934], ["Si", 0.6667, 0.8333, 0.1934], ["Si", 0.5, 1.0, 0.1934], ["Si", 0.6667, 0.3333, 0.1934], ["Si", 0.8333, 0.6667, 0.1934], ["Si", 0.8333, 0.1667, 0.1934], ["C", 0.1667, 0.6667, 0.2055], ["C", 0.3333, 0.0, 0.2055], ["C", 0.1667, 0.1667, 0.2055], ["C", 0.3333, 0.5, 0.2055], ["C", 0.5, 0.8333, 0.2055], ["C", 0.5, 0.3333, 0.2055], ["C", 0.6667, 0.6667, 0.2055], ["C", 0.8333, 0.0, 0.2055], ["C", 0.6667, 0.1667, 0.2055], ["C", 0.8333, 0.5, 0.2055], ["C", 0.0, 0.8333, 0.2055], ["C", 0.0, 0.3333, 0.2055], ["H", 0.1667, 0.6667, 0.226], ["H", 0.3333, 0.0, 0.226], ["H", 0.1667, 0.1667, 0.226], ["H", 0.3333, 0.5, 0.226], ["H", 0.5, 0.8333, 0.226], ["H", 0.5, 0.3333, 0.226], ["H", 0.6667, 0.6667, 0.226], ["H", 0.8333, 0.0, 0.226], ["H", 0.6667, 0.1667, 0.226], ["H", 0.8333, 0.5, 0.226], ["H", 0.0, 0.8333, 0.226], ["H", 0.0, 0.3333, 0.226], ["O", 0.8416, 0.3747, 0.8709], ["Nb", 0.8444, 0.1338, 0.6255], ["Nb", 0.0877, 0.3991, 0.7233], ["Nb", 0.2807, 0.7452, 0.829], ["O", 0.6702, 0.8047, 0.873], ["Nb", 0.3699, 0.1134, 0.8516], ["O", 0.1632, 0.355, 0.9696], ["O", 0.0832, 0.6289, 0.8406], ["O", 0.6694, 0.3756, 0.779], ["O", 0.1948, 0.1799, 0.9222], ["O", 0.3536, 0.9809, 0.6043], ["O", 0.2321, 0.4752, 0.748], ["O", 0.7641, 0.904, 0.8179], ["O", 0.6805, 0.3368, 0.5579], ["O", 0.429, 0.2639, 0.6069], ["O", 0.1841, 0.6714, 0.9299], ["O", 0.1835, 0.3496, 0.5574], ["O", 0.4878, 0.4746, 0.5581], ["O", 0.8832, 0.7411, 0.846], ["Nb", 0.3426, 0.3416, 0.8991], ["O", 0.731, 0.2057, 0.6074], ["O", 0.6827, 0.188, 0.9188], ["O", 0.5293, 0.1692, 0.8712], ["O", 0.703, 0.5049, 0.8756], ["Nb", 0.1532, 0.4826, 0.9442], ["O", 0.9851, 0.9875, 0.5575], ["Nb", 0.3535, 0.3234, 0.5814], ["Nb", 0.8084, 0.3086, 0.7728], ["O", 0.082, 0.8747, 0.6171], ["O", 0.9013, 0.3348, 0.7408], ["O", 0.9986, 0.4867, 0.9683], ["O", 0.9954, 0.3523, 0.9263], ["Nb", 0.8226, 0.8531, 0.5777], ["O", 0.1666, 0.1535, 0.5978], ["O", 0.8348, 0.6979, 0.5578], ["O", 0.4528, 0.4538, 0.7853], ["Nb", 0.6862, 0.3445, 0.892], ["Nb", 0.351, 0.8471, 0.9448], ["O", 0.6437, 0.8091, 0.9688], ["O", 0.3415, 0.9472, 0.8314], ["O", 0.4227, 0.721, 0.8428], ["Nb", 0.7339, 0.9408, 0.7823], ["O", 0.8366, 0.6683, 0.9682], ["Nb", 0.8862, 0.5558, 0.8523], ["Nb", 0.8017, 0.2964, 0.9444], ["O", 0.7277, 0.0309, 0.649], ["O", 0.3164, 0.4362, 0.6614], ["Nb", 0.5706, 0.4163, 0.8051], ["O", 0.3283, 0.4988, 0.9292], ["Nb", 0.1619, 0.8215, 0.8949], ["O", 0.6805, 0.3235, 0.9685], ["O", 0.0072, 0.3542, 0.5987], ["O", 0.3022, 0.2304, 0.869], ["Nb", 0.1738, 0.2675, 0.6666], ["Nb", 0.2417, 0.0718, 0.6186], ["Nb", 0.3165, 0.8477, 0.5789], ["O", 0.8701, 0.5086, 0.6002], ["Nb", 0.1706, 0.0356, 0.9445], ["O", 0.8753, 0.6304, 0.651], ["Nb", 0.5266, 0.6578, 0.9453], ["O", 0.8004, 0.4566, 0.9226], ["O", 0.3328, 0.6682, 0.969], ["O", 0.3131, 0.4631, 0.5994], ["O", 0.2967, 0.778, 0.8818], ["O", 0.2124, 0.6737, 0.5996], ["O", 0.1942, 0.9601, 0.871], ["O", 0.0236, 0.0083, 0.9678], ["O", 0.8476, 0.9996, 0.6018], ["O", 0.4778, 0.7971, 0.9254], ["O", 0.0094, 0.4905, 0.5577], ["In", 0.8552, 0.6674, 0.9295], ["O", 0.1113, 0.5375, 0.7038], ["O", 0.9805, 0.6677, 0.8883], ["O", 0.443, 0.2444, 0.8228], ["O", 0.7769, 0.7243, 0.6064], ["O", 0.321, 0.669, 0.5575], ["O", 0.8324, 0.1926, 0.5576], ["O", 0.1122, 0.2647, 0.7013], ["O", 0.1901, 0.8499, 0.9682], ["O", 0.4999, 0.5121, 0.9693], ["O", 0.4857, 0.9767, 0.9694], ["O", 0.5973, 0.5834, 0.8263], ["O", 0.3327, 0.1773, 0.5567], ["Nb", 0.1752, 0.4939, 0.5838], ["Nb", 0.7204, 0.7582, 0.8422], ["O", 0.6676, 0.8325, 0.5576], ["O", 0.7081, 0.1069, 0.7803], ["O", 0.3114, 0.9682, 0.9239], ["O", 0.3893, 0.5089, 0.8822], ["Nb", 0.8218, 0.3373, 0.5808], ["In", 0.3815, 0.5953, 0.774], ["In", 0.4589, 0.7264, 0.8838], ["O", 0.0427, 0.8628, 0.9238], ["O", 0.0213, 0.2414, 0.6451], ["O", 0.2289, 0.1286, 0.652], ["O", 0.4782, 0.9711, 0.5574], ["Nb", 0.9146, 0.6782, 0.6197], ["O", 0.6587, 0.6638, 0.9233], ["O", 0.5769, 0.7756, 0.7693], ["O", 0.885, 0.9788, 0.7649], ["O", 0.1734, 0.8377, 0.5573], ["O", 0.3213, 0.1506, 0.9685], ["O", 0.7626, 0.4709, 0.8255], ["O", 0.502, 0.3387, 0.9091], ["O", 0.2873, 0.69, 0.7964], ["O", 0.9458, 0.3889, 0.7948], ["O", 0.8268, 0.1737, 0.9684]]}, "definitions": "The barrier for holes is the channel's valence edge less the insulator's, and that for electrons is the insulator's conduction edge less the channel's. By our own rule, the glass's valence edge passes over one filled level for every 20 anions, which in oxides usually puts it 0.2 to 0.7 eV under the highest, and with nitrogen can put it further. Its conduction edge passes over up to as many empty levels that are spread over fewer than ten atoms.", "run_times": ["r²SCAN and HSE06 on the channel's crystal (8 atoms): 8 s on 16 vCPUs (Intel Xeon).", "melt, quench and vibrations of the glass with PET-MAD, 6 runs (102 atoms): 1,873 to 2,025 s each on 4 vCPUs (AMD EPYC).", "r²SCAN relaxation of the glass in the DFT code, 6 runs (102 atoms): 203 to 1,631 s each on 16 vCPUs (Intel Xeon).", "levels of the glass in the DFT code, once with HSE06 and twice with dielectric-dependent PBE0, 6 runs (102 atoms): 338 to 811 s each on 16 vCPUs (AMD EPYC, Intel Xeon).", "melt and quench of the insulator on the channel with PET-MAD, 10 runs (275 atoms): 1,117 to 1,747 s each on 16 vCPUs (AMD EPYC, Intel Xeon).", "r²SCAN relaxation of the stack in the DFT code, 10 runs (371 atoms): 229 to 821 s each on 16 vCPUs (AMD EPYC, Intel Xeon)."]}